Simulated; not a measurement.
{"material": "amorphous Ge₆Se₉₄", "family": "infrared chalcogenide glasses", "design": {"base": "Se", "second": "Ge", "second_percent": 6, "third": null, "third_percent": 0, "fourth": null, "fourth_percent": 0}, "nominal_atomic_percent": {"Ge": 6.0, "Se": 94.0}, "method": "A learned potential (a NEP) cooled 6 melts of about 100 atoms (starting temperature 1200 K) at 0.7 K/ps, under 0.3 GPa, and another, PET-MAD, annealed them. r²SCAN+rVV10 then relaxed each glass's atoms and volume at 0 K. The melts were cooled under a load, which was chosen to bring six trial glasses near their measured densities. So fast a quench leaves more disorder than a real glass has, and the composition may really crystallise or unmix. VASP then calculated the cells in r²SCAN+rVV10 at one k-point, without spin. A cell counts as relaxed if no force is over 0.15 eV/Å. A learned potential proposes how the ions follow a strain or a field, and directions in which it slides are pinned. That can leave one cell's modulus a fifth too high. The moduli are Voigt's averages, an upper bound. Neighbours are counted within 0.4 Å of the sum of their covalent radii but not across four-membered rings, and their means are over the atoms. The mean bond length averages each kind of bond's median. The formation energy is from the elements' crystals and molecules, whose runs had their own cutoff and k-meshes, with no correction. The electrons' responses are plain r²SCAN's. The spectrum is of independent electrons on a finer mesh, with the empty bands raised by HSE06's shift. Tauc's line is fitted where α is 100,000 to 400,000 per cm. The index is at 1550 nm, from that spectrum alone. The index leaves out the defects' absorption, below the Tauc gap or under 0.25 eV in r²SCAN. A nearly gapless cell's index can be a fifth from the others'.", "check_against_measurements": {"summary": "Against measurements on chalcogenide films and glasses, this method's mean error, and its root-mean-square error in a change, were: density 3% low and 4% (32 cases, and 1 with no value); Young's modulus 14% low and 20% (32 cases); index 7% high and 11% (18 cases); dielectric constant κ 4% high and 24% (8 cases, and 2 with no value); Tauc gap 22% low and 29% (27 cases). Over amorphous materials of all sorts, they were 1% high and 2% for 50 bond lengths, and 1% high and 13% for 53 coordination numbers. Between like materials the Tauc gap did no better than predicting no change. There were too few cases to judge dielectric constant κ. No formation energy or thermal conductivity was compared.", "properties": {"density": {"bar": "met", "least_change_taken_as_resolved": "10%"}, "Young's modulus": {"bar": "missed, with an error in a change of 20%, against a bar of 13% and 44% for predicting no change", "least_change_taken_as_resolved": "22%"}, "refractive index": {"bar": "missed, with an error in a change of 11%, against a bar of 3.5% and 22% for predicting no change", "least_change_taken_as_resolved": "13%"}, "mean bond length": {"bar": "missed, with an error in a change of 2.7% among films, against a bar of 2% and 22% for predicting no change", "least_change_taken_as_resolved": "4%"}, "mean coordination number": {"bar": "missed, with an error in a change of 13% (15% among films), against a bar of 10% and 69% for predicting no change", "least_change_taken_as_resolved": "17%"}}, "failed": {"Tauc gap, between like materials": "an error in a change of 29%, against a bar of 9% and 24% for predicting no change"}}, "remarks": ["Tauc's line is fitted to the cells' mean r²SCAN spectrum of independent electrons, raised by that much, where α is 100,000 to 400,000 cm⁻¹."], "density_g_per_cm3": {"mean": 4.157, "standard_error": 0.016, "cells": 6}, "youngs_modulus_gpa": {"mean": 11.264, "standard_error": 0.4, "cells": 6}, "refractive_index": {"mean": 2.602, "standard_error": 0.02, "cells": 4}, "static_dielectric_constant": {"mean": 7.756, "standard_error": 0.188, "cells": 2}, "tauc_gap_ev": {"mean": 1.505, "standard_error": 0.035, "cells": 4}, "mean_coordination": {"mean": 2.123, "standard_error": 0.003, "cells": 6}, "mean_bond_length_angstrom": {"mean": 2.365, "standard_error": 0.001, "cells": 6}, "formation_energy_ev_per_atom": {"mean": 0.043, "standard_error": 0.003, "cells": 6}, "reuss_lower_bound_on_youngs_modulus_gpa": 9.216, "neighbours": {"Ge": {"Se": {"number": 4.0, "median_distance_angstrom": 2.389}}, "Se": {"Ge": {"number": 0.255, "median_distance_angstrom": 2.389}, "Se": {"number": 1.748, "median_distance_angstrom": 2.357}}}, "spectrum": {"note": "Near and below the gap it includes the defect states that so fast a quench leaves.", "photon_energy_ev": [0.5, 1.0, 1.5, 2.0, 2.5, 3.0, 3.5, 4.0, 4.5], "epsilon_2": [0.0, 1.126, 0.336, 1.129, 4.493, 6.464, 7.556, 7.729, 6.805]}, "notes_on_the_results": {"remarks": ["Cell 2 gave no response to a field. Its gap in r²SCAN is under 0.25 eV, which is too narrow for a finite field.", "Cell 4 gave no response to a field. Its gap in r²SCAN is under 0.25 eV, which is too narrow for a finite field.", "HSE06's highest filled and lowest empty levels at Γ, which may be a defect's, lie 1.91, 0.02, 1.96, 0.26 eV apart in the cells. It puts the six levels on each side of the gap 0.57 eV further apart, on average, than r²SCAN does.", "The cells' own indices are 2.571, 2.577, 2.602, 2.658, and those cells' mean density is 4.173 g/cm³."]}, "run_times": ["melt and quench on a learned NEP in LAMMPS, and an anneal on PET-MAD-S 1.6, 6 runs (100 atoms): 904 to 954 s each on 4 vCPUs (AMD EPYC).", "r²SCAN+rVV10 relaxation in VASP, 6 runs (100 atoms): 637 to 1,082 s each on 16 vCPUs (AMD EPYC, Intel Xeon).", "r²SCAN response to a field in VASP, 2 runs (100 atoms): 2,117 to 2,390 s each on 16 vCPUs (AMD EPYC).", "r²SCAN+rVV10 force constants in VASP, 2 runs (100 atoms): 416 to 442 s each on 16 vCPUs (Intel Xeon).", "r²SCAN+rVV10 elastic constants in VASP, 6 runs (100 atoms): 895 to 1,852 s each on 16 vCPUs (AMD EPYC, Intel Xeon).", "HSE06 levels in VASP, 4 runs (100 atoms): 162 to 1,899 s each on 16 vCPUs (AMD EPYC, Intel Xeon).", "r²SCAN optical spectrum in VASP, 4 runs (100 atoms): 315 to 759 s each on 16 vCPUs (AMD EPYC, Intel Xeon).", "r²SCAN response to a field in VASP, with no result, 2 runs: 88 to 89 s each on 16 vCPUs (Intel Xeon)."]}